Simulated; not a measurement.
{"formula": "Ga2SnTe", "space_group": "I-42d", "property": "Pockels effect", "method": {"name": "r²SCAN perturbation theory for χ⁽²⁾, the Raman tensors and the Born charges, and r²SCAN+rVV10 finite displacements for the vibrations at Γ, in a clamped cell at 0 K and at low optical frequency", "program": "The DFT code, with our own scripts for combining those by Veithen, Gonze and Ghosez's formula", "known_error": "The error of these figures isn't known, since our tests against measurement counted no such run."}, "notes": ["If spin–orbit coupling, which this response leaves out, makes the real gap narrower than r²SCAN's is without it, the electrons' response is probably larger, and if it closes or inverts the gap these values don't hold.", "The remaining notes are on the crystal's structure and ground state.", "The ground state's two gaps alone don't show whether spin–orbit coupling has inverted the bands.", "With spin–orbit coupling a gap in r²SCAN+rVV10 is usually too narrow, unless the bands are inverted, so it needn't be nearer the real one than the gap without."], "caution": "Some of these results are doubtful; see the notes after them.", "structure": {"cell": {"a": 6.16, "c": 12.425}, "sites": [["Ga", "8d", 0.2319, 0.25, 0.125], ["Sn", "4a", 0, 0, 0], ["Te", "4b", 0, 0, 0.5]], "relaxed_in": "r²SCAN+rVV10", "starting_structure": "a calculated one from the Alexandria database"}, "values": {"largest_r_pm_per_V": null, "largest_n3r_pm_per_V": null, "largest_n3r_over_the_permittivity_along_the_field_pm_per_V": null}, "ground_state": {"method": "r²SCAN+rVV10", "program": "dft", "energy_above_hull_meV_per_atom": 41, "magnetic_order": "none"}, "notes_on_the_results": {"notes": ["This run failed a check, so its figures are only in these notes, as calculated, and aren't given as values. In r²SCAN+rVV10 the least direct gap is only 0.38 eV, under our limit of 0.7 eV, below which a response of third order depends strongly on the gap, and may not be converged.", "The electrons' response keeps r²SCAN's own gap, which is about 0.4 eV on its k-mesh, though a mesh can miss the band edges. The cell is clamped, as above its acoustic resonances, so the part that a piezoelectric strain adds is left out.", "r in pm/V, with its electrons' and its ions' parts in brackets, and x, y and z along a, b and c: r₆₃ = +7.59 (+8.39, −0.79), r₄₁ = +7.21 (+8.00, −0.80), and symmetry gives the rest.", "The largest coefficient for any polarisation of the light and direction of the field is 8.48 pm/V, for light polarised at θ = 56° from z and φ = 45° from x, and a field at θ = 52° from z and φ = 45° from x. The clamped permittivity along that field is 18.8.", "Of that coefficient, taken as positive, the electrons give +9.40 pm/V and the ions −0.92. The ions' largest parts come from the vibrations at 202 cm⁻¹ (−0.34 pm/V, with its kinetic energy 57% on Ga and 35% on Sn), 236 cm⁻¹ (−0.26 pm/V, with 63% on Ga and 37% on Sn) and 246 cm⁻¹ (−0.20 pm/V, with 65% on Ga and 35% on Sn).", "The electrons' refractive index n at low frequency is 3.998 for light polarised across c and 4.093 along it. A field E changes the refractive index n by −n³rE/2.", "The product n³r reaches 554 pm/V, for about the same light and field as r.", "The ratio of n³r to the clamped permittivity along the field reaches 29.7 pm/V, for about the same light and field as r.", "The remaining notes are on the crystal's structure and ground state.", "In r²SCAN+rVV10, a gap as narrow as this crystal's is often half the real one, or less."]}, "run_times": {"this_property": ["r²SCAN DFPT Raman tensors and χ⁽²⁾ with their ground state (8 atoms, 4×4×4 k-mesh, 9×9×9 k-mesh for the density and further k-points of its own for the field's response): 24 min on 16 vCPUs (AMD EPYC).", "r²SCAN+rVV10 finite-difference Γ-point phonons with their ground state (8 atoms, 144 k-points): 2.1 min on 4 vCPUs (Intel Xeon 6975P-C).", "r²SCAN DFPT permittivity and Born charges with their ground state (8 atoms, 144 k-points, further k-points of its own for the field's response): 2.6 min on 4 vCPUs (AMD EPYC 9R45).", "Together these used 6.8 vCPU-hours."]}}